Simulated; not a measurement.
{"material": "TiPt₃ on CdSe(0001)", "family": "metallic compounds on III–V and II–VI semiconductors", "design": {"semiconductor": "CdSe", "face": "(0001)", "contact": "TiPt3"}, "name": "TiPt₃ on CdSe(0001)", "semiconductor": "CdSe", "semiconductor_face": "(0001)", "contact": "TiPt3", "contact_structure": "relaxed from COD 1539263", "contact_space_group": "Pm-3m", "spin": "none, so any magnetic order is left out", "terminating_element": null, "segregated_element": null, "method": "Periodic cells of alternating semiconductor and contact, each with two interfaces and its own orientation of the contact, which takes the strain. The learned potential PET-MAD chose each cell's endings and arrangement. Our DFT code then relaxed all but the semiconductor's middle in r²SCAN (PAW, 480 eV). A barrier joins r²SCAN's Fermi level to the bulk's HSE06 band edges through the electrostatic potential in that middle, with spin–orbit coupling in the valence edge. It is the named face's, and the interface energy is the mean of that face's and the opposite one's. The interface energy is against the bulk semiconductor and the strained contact, whose strain energy is the learned potential's, at the chemical potentials given, which are in the middle of any range that is left free, and against the pure element for any added atoms. That with no reservoir has each cell at the potentials that favour it least, of those that the two crystals allow. A relaxation has settled once its forces are under 0.12 eV/Å and the next step promises under 0.03 eV, or once they are under 0.35 eV/Å and two steps have gained under 0.03 eV.", "check_against_measurements": {"summary": "This method failed its comparison with measurements on such contacts. Against 47 published barriers of cleanly laid contacts on III–V crystals, nearly all pure metals and two on an antimony-covered face, it was 0.30 eV off (root mean square), and 0.19 eV too low on average. The difference between two contacts on one crystal was 0.22 eV off, which is worse than the 0.17 eV of predicting none, though the difference between two semiconductors under one metal did beat that. These compounds, the ordered alloys and interface energies are unchecked. So these values are this method's, and aren't known to be a real contact's.", "properties": {}}, "notes": ["on this polar face the barrier is rough, as the potential's slope in the semiconductor's middle is followed in a straight line to the face", "every interface is clean and at 0 K; the search lets the outer 3 to 4 Å of each crystal mix, which for a reactive metal can take up most or all of the contact, as that may be only 11 Å thick", "the search is short and can miss the lowest arrangement, and the barriers have no image lowering or band bending", "the k-mesh is shifted to leave out the zone's centre, so states at a band's very edge aren't sampled; a negative barrier means that the Fermi level lies in the band, and its size is rough", "VASP supplied the band edges' small steps from the k-mesh to the true extrema, and the spin–orbit shift", "the search could add or remove outer atoms, so the element that meets the contact needn't be the one that usually ends this face", "the comparison with measurements above has no II–VI crystal; in a separate one, electron barriers on ZnS, ZnTe and CdTe were nearly 0.4 eV too low"], "caution": "Some of these results are doubtful; see the notes after them.", "electron_barrier_eV": -0.33, "hole_barrier_eV": 1.74, "hse06_band_gap_eV": 1.41, "interface_energy_J_per_m2": 1.06, "interface_energy_with_no_reservoir_J_per_m2": 1.41, "values_are": "means over the cells", "cells_without_a_result": 0, "barrier_standard_error_eV": 0.1, "barrier_standard_error_is": "from these cells' scatter", "chemical_potentials_against_the_elements_eV": {"Cd": -0.76, "Se": -0.76, "Ti": -1.84, "Pt": -0.61}, "cells": [{"contact_face": "(110)", "contact_strains_percent": [-2.0, -4.0], "area_angstrom2": 81.8, "formula": "Cd35Pt60Se38Ti20", "electron_barrier_eV": -0.13, "hole_barrier_eV": 1.55, "interface_energy_J_per_m2": 1.02, "rough_electron_barrier_at_the_opposite_face_eV": 0.12, "k_mesh": [4, 4, 1], "largest_force_eV_per_angstrom": 0.073, "relaxation_settled": true, "thickest_mixed_layer_angstrom": 0.0, "contact_atoms": 80, "contact_atoms_over_3.6_angstrom_from_the_semiconductors": 51, "structure_from_the_learned_potential": {"lattice_angstrom": [[0.0, 7.528, 0.0], [-10.865, -3.764, 0.0], [-5.046, -2.35, 40.237]], "species": ["Pt", "Pt", "Pt", "Pt", "Pt", "Pt", "Pt", "Pt", "Pt", "Pt", "Pt", "Ti", "Pt", "Ti", "Ti", "Ti", "Pt", "Pt", "Pt", "Pt", "Pt", "Pt", "Pt", "Pt", "Se", "Se", "Cd", "Cd", "Cd", "Cd", "Cd", "Se", "Se", "Se", "Se", "Se", "Cd", "Cd", "Cd", "Cd", "Cd", "Se", "Se", "Se", "Se", "Se", "Cd", "Cd", "Cd", "Cd", "Cd", "Se", "Se", "Se", "Se", "Se", "Cd", "Cd", "Cd", "Cd", "Cd", "Se", "Se", "Se", "Se", "Se", "Cd", "Cd", "Cd", "Cd", "Cd", "Se", "Se", "Se", "Se", "Se", "Cd", "Cd", "Cd", "Cd", "Cd", "Se", "Se", "Se", "Se", "Se", "Cd", "Cd", "Cd", "Cd", "Cd", "Se", "Se", "Se", "Se", "Se", "Se", "Ti", "Ti", "Ti", "Pt", "Pt", "Pt", "Ti", "Pt", "Pt", "Pt", "Pt", "Pt", "Pt", "Pt", "Pt", "Pt", "Ti", "Ti", "Pt", "Pt", "Ti", "Ti", "Pt", "Pt", "Pt", "Pt", "Pt", "Pt", "Pt", "Pt", "Pt", "Pt", "Pt", "Pt", "Pt", "Pt", "Ti", "Ti", "Ti", "Ti", "Pt", "Pt", "Pt", "Pt", "Pt", "Pt", "Pt", "Pt", "Pt", "Pt", "Pt", "Pt", "Ti", "Ti", "Ti", "Ti"], "cartesian_positions_angstrom": [[-4.404, 1.953, -16.582], [-1.681, 1.96, -16.575], [-1.68, 5.684, -16.574], [-4.402, 5.691, -16.58], [-9.839, -1.806, -16.585], [-7.131, -1.808, -16.582], [-7.13, 1.925, -16.584], [-9.837, 1.92, -16.579], [-0.305, 0.057, -15.205], [-5.701, 0.058, -15.198], [-5.834, 3.823, -15.191], [-8.487, 3.821, -15.116], [-0.313, 3.82, -15.081], [-8.501, 0.056, -15.004], [-3.036, 0.058, -14.975], [-3.026, 3.82, -14.988], [-9.831, 1.933, -13.696], [-4.362, 5.574, -13.7], [-7.065, 1.87, -13.725], [-4.364, 2.07, -13.701], [-9.832, -1.82, -13.699], [-7.063, -1.752, -13.72], [-1.702, 5.793, -13.678], [-1.703, 1.844, -13.676], [-8.622, 3.819, -12.481], [-6.629, 0.064, -12.081], [-2.66, 3.824, -11.954], [-3.586, 0.061, -11.926], [-5.693, 3.824, -11.928], [-0.575, 0.056, -11.877], [-9.468, 0.057, -11.758], [-2.203, 3.778, -9.359], [-6.452, 3.78, -9.368], [-4.254, 0.015, -9.325], [-0.019, -0.006, -9.299], [-8.803, -0.003, -9.196], [-10.96, -1.283, -8.384], [-6.492, -1.23, -8.466], [-8.659, 2.536, -8.437], [-2.164, 6.254, -8.377], [-4.326, 2.504, -8.392], [-10.865, -1.255, -5.757], [-6.519, -1.255, -5.757], [-8.692, 2.509, -5.757], [-2.173, 6.273, -5.757], [-4.346, 2.509, -5.757], [-8.692, 0.0, -4.877], [-4.346, 0.0, -4.877], [-6.519, 3.764, -4.877], [0.0, 0.0, -4.877], [-2.173, 3.764, -4.877], [-8.692, 0.0, -2.212], [-4.346, 0.0, -2.212], [-6.519, 3.764, -2.212], [0.0, 0.0, -2.212], [-2.173, 3.764, -2.212], [-10.865, -1.255, -1.332], [-6.519, -1.255, -1.332], [-8.692, 2.509, -1.332], [-2.173, 6.273, -1.332], [-4.346, 2.509, -1.332], [-10.865, -1.255, 1.332], [-6.519, -1.255, 1.332], [-8.692, 2.509, 1.332], [-2.173, 6.273, 1.332], [-4.346, 2.509, 1.332], [-8.692, 0.0, 2.212], [-4.346, 0.0, 2.212], [-6.519, 3.764, 2.212], [0.0, 0.0, 2.212], [-2.173, 3.764, 2.212], [-8.692, 0.0, 4.877], [-4.346, 0.0, 4.877], [-6.519, 3.764, 4.877], [0.0, 0.0, 4.877], [-2.173, 3.764, 4.877], [-10.865, -1.255, 5.757], [-6.519, -1.255, 5.757], [-8.692, 2.509, 5.757], [-2.173, 6.273, 5.757], [-4.346, 2.509, 5.757], [-10.841, -1.267, 8.455], [-6.496, -1.134, 8.432], [-8.674, 2.482, 8.43], [-2.182, 6.25, 8.45], [-4.381, 2.506, 8.432], [-6.522, 3.859, 9.154], [0.005, 7.493, 9.193], [-8.699, -0.006, 9.45], [-2.158, 3.732, 9.304], [-4.302, 0.04, 9.414], [-7.041, 1.367, 11.6], [-7.043, 4.97, 11.757], [-2.999, 3.544, 11.788], [-10.523, 3.38, 11.944], [-10.274, -0.391, 11.973], [-3.693, -0.151, 12.056], [-8.205, 3.113, 12.944], [-7.944, -0.523, 12.941], [-2.627, 1.668, 13.489], [-10.779, -2.278, 13.559], [-10.704, 1.483, 13.566], [-5.384, 1.344, 13.58], [-2.773, 5.284, 13.577], [-5.492, 5.286, 13.763], [-3.988, 3.327, 14.938], [-1.297, -0.408, 14.996], [-1.263, 3.381, 15.026], [-6.74, 3.265, 15.101], [-9.437, -0.414, 15.158], [-4.038, -0.421, 15.138], [-9.446, 3.357, 15.179], [-6.776, -0.383, 15.219], [-5.41, 5.221, 16.451], [-5.401, 1.487, 16.457], [-2.647, 5.23, 16.456], [-2.643, 1.482, 16.456], [-10.79, -2.28, 16.464], [-10.789, 1.487, 16.468], [-8.086, -2.309, 16.586], [-8.108, 1.476, 16.618], [-9.457, 3.364, 18.013], [-3.996, -0.409, 17.972], [-9.465, -0.417, 17.995], [-4.008, 3.356, 17.939], [-1.303, -0.407, 17.943], [-6.728, -0.414, 18.02], [-1.312, 3.361, 17.956], [-6.717, 3.353, 17.993], [0.035, 1.475, 19.392], [-5.361, 1.478, 19.392], [0.043, 5.239, 19.389], [-5.36, 5.233, 19.392], [-2.663, 1.472, 19.362], [-8.094, 1.472, 19.386], [-2.662, 5.236, 19.366], [-8.093, -2.293, 19.384], [-1.305, -0.412, 20.813], [-6.727, -0.41, 20.827], [-1.304, 3.358, 20.816], [-6.729, 3.355, 20.822], [-4.012, -0.41, 20.805], [-9.45, -0.412, 20.817], [-4.011, 3.356, 20.808], [-9.452, 3.358, 20.825], [-2.663, 1.473, 22.228], [-8.094, 1.473, 22.243], [-2.668, 5.237, 22.242], [-8.084, -2.291, 22.256], [-5.386, 1.471, 22.291], [0.052, 5.236, 22.283], [-5.381, 5.236, 22.287], [0.066, 1.472, 22.286]]}, "structure_relaxed_in_r2scan": {"lattice_angstrom": [[0.0, 7.528, 0.0], [-10.865, -3.764, 0.0], [-5.076, -2.358, 40.261]], "species": ["Pt", "Pt", "Pt", "Pt", "Pt", "Pt", "Pt", "Pt", "Pt", "Pt", "Pt", "Ti", "Pt", "Ti", "Ti", "Ti", "Pt", "Pt", "Pt", "Pt", "Pt", "Pt", "Pt", "Pt", "Se", "Se", "Cd", "Cd", "Cd", "Cd", "Cd", "Se", "Se", "Se", "Se", "Se", "Cd", "Cd", "Cd", "Cd", "Cd", "Se", "Se", "Se", "Se", "Se", "Cd", "Cd", "Cd", "Cd", "Cd", "Se", "Se", "Se", "Se", "Se", "Cd", "Cd", "Cd", "Cd", "Cd", "Se", "Se", "Se", "Se", "Se", "Cd", "Cd", "Cd", "Cd", "Cd", "Se", "Se", "Se", "Se", "Se", "Cd", "Cd", "Cd", "Cd", "Cd", "Se", "Se", "Se", "Se", "Se", "Cd", "Cd", "Cd", "Cd", "Cd", "Se", "Se", "Se", "Se", "Se", "Se", "Ti", "Ti", "Ti", "Pt", "Pt", "Pt", "Ti", "Pt", "Pt", "Pt", "Pt", "Pt", "Pt", "Pt", "Pt", "Pt", "Ti", "Ti", "Pt", "Pt", "Ti", "Ti", "Pt", "Pt", "Pt", "Pt", "Pt", "Pt", "Pt", "Pt", "Pt", "Pt", "Pt", "Pt", "Pt", "Pt", "Ti", "Ti", "Ti", "Ti", "Pt", "Pt", "Pt", "Pt", "Pt", "Pt", "Pt", "Pt", "Pt", "Pt", "Pt", "Pt", "Ti", "Ti", "Ti", "Ti"], "cartesian_positions_angstrom": [[-4.371, 1.933, -16.597], [-1.654, 1.973, -16.574], [-1.651, 5.666, -16.577], [-4.371, 5.7, -16.596], [-9.802, -1.807, -16.592], [-7.096, -1.804, -16.592], [-7.095, 1.916, -16.594], [-9.798, 1.914, -16.585], [-0.315, 0.055, -15.228], [-5.672, 0.052, -15.188], [-5.763, 3.817, -15.206], [-8.442, 3.82, -15.164], [-0.269, 3.819, -15.078], [-8.455, 0.054, -15.005], [-3.012, 0.051, -14.906], [-2.989, 3.818, -14.971], [-9.802, 1.948, -13.724], [-4.342, 5.582, -13.697], [-7.048, 1.903, -13.759], [-4.34, 2.054, -13.695], [-9.801, -1.837, -13.729], [-7.048, -1.798, -13.751], [-1.66, 5.752, -13.682], [-1.659, 1.879, -13.685], [-8.6, 3.823, -12.495], [-6.758, 0.062, -12.068], [-2.632, 3.815, -11.993], [-3.633, 0.054, -11.943], [-5.656, 3.816, -11.933], [-0.594, 0.054, -11.903], [-9.525, 0.054, -11.765], [-2.238, 3.778, -9.362], [-6.476, 3.776, -9.36], [-4.285, 0.008, -9.325], [-0.037, -0.01, -9.301], [-8.844, -0.006, -9.168], [-11.007, -1.291, -8.389], [-6.53, -1.224, -8.486], [-8.678, 2.539, -8.448], [-2.181, 6.249, -8.389], [-4.354, 2.499, -8.399], [-10.865, -1.255, -5.757], [-6.519, -1.255, -5.757], [-8.692, 2.509, -5.757], [-2.173, 6.273, -5.757], [-4.346, 2.509, -5.757], [-8.692, 0.0, -4.877], [-4.346, 0.0, -4.877], [-6.519, 3.764, -4.877], [0.0, 0.0, -4.877], [-2.173, 3.764, -4.877], [-8.692, 0.0, -2.212], [-4.346, 0.0, -2.212], [-6.519, 3.764, -2.212], [0.0, 0.0, -2.212], [-2.173, 3.764, -2.212], [-10.865, -1.255, -1.332], [-6.519, -1.255, -1.332], [-8.692, 2.509, -1.332], [-2.173, 6.273, -1.332], [-4.346, 2.509, -1.332], [-10.865, -1.255, 1.332], [-6.519, -1.255, 1.332], [-8.692, 2.509, 1.332], [-2.173, 6.273, 1.332], [-4.346, 2.509, 1.332], [-8.692, 0.0, 2.212], [-4.346, 0.0, 2.212], [-6.519, 3.764, 2.212], [0.0, 0.0, 2.212], [-2.173, 3.764, 2.212], [-8.692, 0.0, 4.877], [-4.346, 0.0, 4.877], [-6.519, 3.764, 4.877], [0.0, 0.0, 4.877], [-2.173, 3.764, 4.877], [-10.865, -1.255, 5.757], [-6.519, -1.255, 5.757], [-8.692, 2.509, 5.757], [-2.173, 6.273, 5.757], [-4.346, 2.509, 5.757], [-10.826, -1.288, 8.43], [-6.498, -1.155, 8.413], [-8.696, 2.464, 8.425], [-2.211, 6.284, 8.428], [-4.376, 2.524, 8.407], [-6.539, 3.83, 9.153], [-0.017, 7.478, 9.244], [-8.687, -0.029, 9.471], [-2.122, 3.759, 9.239], [-4.343, 0.07, 9.44], [-6.99, 1.451, 11.584], [-7.065, 5.063, 11.738], [-2.963, 3.638, 11.715], [-10.478, 3.386, 11.957], [-10.236, -0.387, 11.985], [-3.694, -0.035, 12.06], [-8.139, 3.168, 12.962], [-7.88, -0.449, 12.947], [-2.62, 1.812, 13.426], [-10.807, -2.276, 13.557], [-10.594, 1.478, 13.582], [-5.367, 1.343, 13.572], [-2.896, 5.297, 13.598], [-5.529, 5.234, 13.758], [-3.995, 3.312, 15.004], [-1.292, -0.445, 14.978], [-1.278, 3.393, 15.005], [-6.723, 3.238, 15.17], [-9.43, -0.422, 15.17], [-4.048, -0.433, 15.153], [-9.422, 3.356, 15.183], [-6.771, -0.394, 15.236], [-5.406, 5.216, 16.442], [-5.395, 1.459, 16.474], [-2.637, 5.232, 16.48], [-2.632, 1.461, 16.47], [-10.802, -2.294, 16.418], [-10.788, 1.484, 16.442], [-8.084, -2.322, 16.606], [-8.102, 1.457, 16.645], [-9.473, 3.35, 18.003], [-3.999, -0.417, 17.979], [-9.47, -0.431, 17.991], [-4.012, 3.336, 17.942], [-1.307, -0.413, 17.954], [-6.721, -0.432, 18.04], [-1.314, 3.347, 17.949], [-6.722, 3.337, 18.025], [0.039, 1.465, 19.393], [-5.36, 1.462, 19.415], [0.044, 5.224, 19.385], [-5.356, 5.219, 19.41], [-2.657, 1.464, 19.377], [-8.098, 1.458, 19.396], [-2.659, 5.223, 19.37], [-8.088, -2.306, 19.397], [-1.3, -0.428, 20.822], [-6.73, -0.42, 20.844], [-1.3, 3.349, 20.821], [-6.732, 3.342, 20.84], [-4.01, -0.428, 20.823], [-9.449, -0.43, 20.82], [-4.01, 3.35, 20.824], [-9.452, 3.348, 20.824], [-2.661, 1.461, 22.239], [-8.109, 1.459, 22.266], [-2.658, 5.224, 22.269], [-8.077, -2.304, 22.282], [-5.384, 1.46, 22.319], [0.07, 5.223, 22.317], [-5.391, 5.224, 22.325], [0.075, 1.461, 22.296]]}}, {"contact_face": "(210)", "contact_strains_percent": [-0.9, -4.0], "area_angstrom2": 65.4, "formula": "Cd27Pt46Se30Ti14", "electron_barrier_eV": -0.4, "hole_barrier_eV": 1.82, "interface_energy_J_per_m2": 1.09, "rough_electron_barrier_at_the_opposite_face_eV": 0.44, "depth_of_the_deepest_atom_whose_bonding_differs_from_the_bulks_angstrom": 3.5, "k_mesh": [4, 4, 1], "largest_force_eV_per_angstrom": 0.101, "relaxation_settled": true, "thickest_mixed_layer_angstrom": 0.0, "contact_atoms": 60, "contact_atoms_over_3.6_angstrom_from_the_semiconductors": 37, "structure_from_the_learned_potential": {"lattice_angstrom": [[0.0, 7.528, 0.0], [-8.692, 0.0, 0.0], [2.653, 2.836, 39.239]], "species": ["Ti", "Ti", "Pt", "Pt", "Pt", "Pt", "Pt", "Pt", "Pt", "Pt", "Ti", "Ti", "Pt", "Pt", "Pt", "Pt", "Se", "Se", "Cd", "Cd", "Cd", "Se", "Se", "Se", "Se", "Cd", "Cd", "Cd", "Cd", "Se", "Se", "Se", "Se", "Cd", "Cd", "Cd", "Cd", "Se", "Se", "Se", "Se", "Cd", "Cd", "Cd", "Cd", "Se", "Se", "Se", "Se", "Cd", "Cd", "Cd", "Cd", "Se", "Se", "Se", "Se", "Cd", "Cd", "Cd", "Cd", "Se", "Se", "Se", "Se", "Cd", "Cd", "Cd", "Cd", "Se", "Se", "Se", "Se", "Pt", "Pt", "Pt", "Pt", "Ti", "Ti", "Pt", "Pt", "Pt", "Pt", "Pt", "Pt", "Pt", "Pt", "Ti", "Ti", "Pt", "Pt", "Pt", "Pt", "Pt", "Pt", "Ti", "Ti", "Pt", "Pt", "Pt", "Pt", "Pt", "Pt", "Ti", "Ti", "Pt", "Pt", "Pt", "Pt", "Pt", "Pt", "Ti", "Ti", "Pt", "Pt", "Pt", "Pt"], "cartesian_positions_angstrom": [[-0.418, 5.644, -16.154], [-0.414, 1.847, -16.146], [-4.746, 7.51, -16.265], [-4.746, 3.749, -16.259], [-3.025, 1.86, -15.336], [-3.022, 5.637, -15.334], [-7.267, 3.754, -15.318], [-7.264, 7.501, -15.246], [-1.219, 3.745, -14.561], [-1.213, 7.516, -14.471], [-5.63, 1.856, -14.356], [-5.626, 5.637, -14.335], [-8.162, 1.9, -13.575], [-8.18, 5.594, -13.558], [-3.865, 7.512, -13.587], [-3.826, 3.75, -13.583], [-4.52, 1.871, -12.108], [-4.494, 5.632, -12.09], [-6.883, 3.759, -11.95], [-1.316, 3.881, -11.876], [-0.335, 7.518, -11.808], [-2.128, 3.776, -9.37], [-6.516, 3.764, -9.322], [-0.044, -0.011, -9.24], [-4.371, -0.011, -9.336], [-6.465, 6.288, -8.419], [-8.686, 2.536, -8.402], [-2.286, 6.28, -8.407], [-4.332, 2.429, -8.443], [-6.519, 6.273, -5.757], [-8.692, 2.509, -5.757], [-2.173, 6.273, -5.757], [-4.346, 2.509, -5.757], [-4.346, 0.0, -4.877], [-6.519, 3.764, -4.877], [0.0, 0.0, -4.877], [-2.173, 3.764, -4.877], [-4.346, 0.0, -2.212], [-6.519, 3.764, -2.212], [0.0, 0.0, -2.212], [-2.173, 3.764, -2.212], [-6.519, 6.273, -1.332], [-8.692, 2.509, -1.332], [-2.173, 6.273, -1.332], [-4.346, 2.509, -1.332], [-6.519, 6.273, 1.332], [-8.692, 2.509, 1.332], [-2.173, 6.273, 1.332], [-4.346, 2.509, 1.332], [-4.346, 0.0, 2.212], [-6.519, 3.764, 2.212], [0.0, 0.0, 2.212], [-2.173, 3.764, 2.212], [-4.346, 0.0, 4.877], [-6.519, 3.764, 4.877], [0.0, 0.0, 4.877], [-2.173, 3.764, 4.877], [-6.519, 6.273, 5.757], [-8.692, 2.509, 5.757], [-2.173, 6.273, 5.757], [-4.346, 2.509, 5.757], [-6.444, 6.308, 8.431], [-8.758, 2.536, 8.427], [-2.071, 6.239, 8.445], [-4.43, 2.476, 8.464], [-6.579, 3.801, 9.259], [0.069, 7.559, 9.262], [-2.235, 3.736, 9.341], [-4.268, -0.025, 9.351], [-7.52, 0.92, 11.683], [-7.619, 4.63, 11.69], [-3.272, 6.613, 11.754], [-3.143, 2.894, 11.828], [-8.178, 6.585, 13.183], [-4.078, 4.73, 13.186], [-8.215, 2.779, 13.191], [-4.039, 0.939, 13.196], [-6.49, 4.689, 13.964], [-6.469, 0.935, 14.009], [-2.145, 2.832, 14.145], [-2.156, 6.583, 14.156], [-4.788, 6.59, 14.939], [-4.783, 2.832, 14.939], [-0.332, 4.704, 14.942], [-0.339, 0.928, 14.954], [-7.33, 2.823, 15.879], [-7.329, 6.579, 15.886], [-2.985, 0.942, 15.79], [-2.981, 4.704, 15.8], [-1.25, 6.582, 16.742], [-1.262, 2.82, 16.727], [-5.578, 4.709, 16.749], [-5.584, 0.943, 16.745], [-3.851, 6.59, 17.656], [-3.854, 2.82, 17.655], [-8.202, 4.702, 17.628], [-8.202, 0.937, 17.622], [-6.452, 6.589, 18.542], [-6.454, 2.823, 18.537], [-2.114, 4.702, 18.53], [-2.113, 0.942, 18.533], [-0.368, 6.585, 19.412], [-0.368, 2.821, 19.411], [-4.716, 4.703, 19.432], [-4.714, 0.939, 19.443], [-2.976, 6.583, 20.32], [-2.978, 2.823, 20.317], [-7.32, 4.703, 20.319], [-7.32, 0.943, 20.32], [-5.581, 6.584, 21.21], [-5.582, 2.822, 21.212], [-1.228, 4.703, 21.252], [-1.228, 0.936, 21.249], [-8.194, 6.584, 22.085], [-8.185, 2.821, 22.099], [-3.851, 4.697, 22.111], [-3.85, 0.945, 22.106]]}, "structure_relaxed_in_r2scan": {"lattice_angstrom": [[0.0, 7.528, 0.0], [-8.692, 0.0, 0.0], [2.61, 2.84, 39.23]], "species": ["Ti", "Ti", "Pt", "Pt", "Pt", "Pt", "Pt", "Pt", "Pt", "Pt", "Ti", "Ti", "Pt", "Pt", "Pt", "Pt", "Se", "Se", "Cd", "Cd", "Cd", "Se", "Se", "Se", "Se", "Cd", "Cd", "Cd", "Cd", "Se", "Se", "Se", "Se", "Cd", "Cd", "Cd", "Cd", "Se", "Se", "Se", "Se", "Cd", "Cd", "Cd", "Cd", "Se", "Se", "Se", "Se", "Cd", "Cd", "Cd", "Cd", "Se", "Se", "Se", "Se", "Cd", "Cd", "Cd", "Cd", "Se", "Se", "Se", "Se", "Cd", "Cd", "Cd", "Cd", "Se", "Se", "Se", "Se", "Pt", "Pt", "Pt", "Pt", "Ti", "Ti", "Pt", "Pt", "Pt", "Pt", "Pt", "Pt", "Pt", "Pt", "Ti", "Ti", "Pt", "Pt", "Pt", "Pt", "Pt", "Pt", "Ti", "Ti", "Pt", "Pt", "Pt", "Pt", "Pt", "Pt", "Ti", "Ti", "Pt", "Pt", "Pt", "Pt", "Pt", "Pt", "Ti", "Ti", "Pt", "Pt", "Pt", "Pt"], "cartesian_positions_angstrom": [[-0.354, 5.634, -16.115], [-0.355, 1.853, -16.116], [-4.718, 7.509, -16.237], [-4.716, 3.745, -16.232], [-2.989, 1.858, -15.305], [-2.989, 5.635, -15.309], [-7.226, 3.754, -15.25], [-7.242, 7.498, -15.244], [-1.199, 3.741, -14.549], [-1.196, 7.511, -14.494], [-5.606, 1.833, -14.387], [-5.606, 5.657, -14.387], [-8.147, 1.872, -13.563], [-8.172, 5.617, -13.538], [-3.8, 7.51, -13.567], [-3.814, 3.751, -13.568], [-4.558, 1.856, -12.105], [-4.569, 5.644, -12.097], [-6.849, 3.743, -11.99], [-1.426, 3.875, -11.906], [-0.58, 7.533, -11.841], [-2.126, 3.776, -9.365], [-6.533, 3.765, -9.331], [-0.051, -0.013, -9.296], [-4.362, 0.0, -9.301], [-6.47, 6.291, -8.438], [-8.69, 2.519, -8.41], [-2.272, 6.283, -8.411], [-4.338, 2.453, -8.46], [-6.519, 6.273, -5.757], [-8.692, 2.509, -5.757], [-2.173, 6.273, -5.757], [-4.346, 2.509, -5.757], [-4.346, 0.0, -4.877], [-6.519, 3.764, -4.877], [0.0, 0.0, -4.877], [-2.173, 3.764, -4.877], [-4.346, 0.0, -2.212], [-6.519, 3.764, -2.212], [0.0, 0.0, -2.212], [-2.173, 3.764, -2.212], [-6.519, 6.273, -1.332], [-8.692, 2.509, -1.332], [-2.173, 6.273, -1.332], [-4.346, 2.509, -1.332], [-6.519, 6.273, 1.332], [-8.692, 2.509, 1.332], [-2.173, 6.273, 1.332], [-4.346, 2.509, 1.332], [-4.346, 0.0, 2.212], [-6.519, 3.764, 2.212], [0.0, 0.0, 2.212], [-2.173, 3.764, 2.212], [-4.346, 0.0, 4.877], [-6.519, 3.764, 4.877], [0.0, 0.0, 4.877], [-2.173, 3.764, 4.877], [-6.519, 6.273, 5.757], [-8.692, 2.509, 5.757], [-2.173, 6.273, 5.757], [-4.346, 2.509, 5.757], [-6.448, 6.307, 8.418], [-8.749, 2.527, 8.414], [-2.08, 6.245, 8.431], [-4.431, 2.478, 8.456], [-6.577, 3.799, 9.279], [0.063, 7.545, 9.293], [-2.222, 3.737, 9.329], [-4.288, -0.026, 9.376], [-7.526, 0.915, 11.69], [-7.609, 4.636, 11.701], [-3.234, 6.607, 11.753], [-3.104, 2.884, 11.82], [-8.224, 6.582, 13.187], [-4.03, 4.725, 13.158], [-8.236, 2.782, 13.197], [-4.006, 0.939, 13.166], [-6.449, 4.689, 13.97], [-6.442, 0.941, 14.016], [-2.157, 2.827, 14.148], [-2.177, 6.585, 14.166], [-4.809, 6.586, 14.897], [-4.802, 2.828, 14.9], [-0.349, 4.704, 14.926], [-0.356, 0.926, 14.94], [-7.33, 2.821, 15.868], [-7.329, 6.578, 15.872], [-2.998, 0.938, 15.762], [-2.994, 4.704, 15.769], [-1.245, 6.581, 16.748], [-1.26, 2.817, 16.726], [-5.557, 4.706, 16.717], [-5.561, 0.94, 16.709], [-3.854, 6.588, 17.661], [-3.858, 2.818, 17.662], [-8.205, 4.702, 17.608], [-8.205, 0.938, 17.605], [-6.456, 6.588, 18.529], [-6.455, 2.822, 18.526], [-2.113, 4.699, 18.525], [-2.112, 0.94, 18.528], [-0.374, 6.582, 19.428], [-0.369, 2.821, 19.417], [-4.719, 4.702, 19.437], [-4.717, 0.94, 19.445], [-2.978, 6.581, 20.329], [-2.977, 2.823, 20.327], [-7.322, 4.704, 20.326], [-7.321, 0.939, 20.328], [-5.581, 6.584, 21.211], [-5.584, 2.822, 21.212], [-1.226, 4.705, 21.262], [-1.227, 0.936, 21.259], [-8.198, 6.586, 22.108], [-8.191, 2.822, 22.112], [-3.87, 4.702, 22.13], [-3.867, 0.94, 22.121]]}}, {"contact_face": "(100)", "contact_strains_percent": [-3.0, -4.0], "area_angstrom2": 114.5, "formula": "Cd49Pt95Se53Ti32", "electron_barrier_eV": -0.44, "hole_barrier_eV": 1.85, "interface_energy_J_per_m2": 1.06, "rough_electron_barrier_at_the_opposite_face_eV": -0.24, "k_mesh": [4, 2, 1], "largest_force_eV_per_angstrom": 0.046, "relaxation_settled": true, "thickest_mixed_layer_angstrom": 0.0, "contact_atoms": 127, "contact_atoms_over_3.6_angstrom_from_the_semiconductors": 96, "structure_from_the_learned_potential": {"lattice_angstrom": [[0.0, 7.528, 0.0], [-15.211, -3.764, 0.0], [-6.457, -2.792, 41.814]], "species": ["Ti", "Ti", "Ti", "Ti", "Ti", "Ti", "Pt", "Pt", "Pt", "Ti", "Pt", "Pt", "Pt", "Ti", "Pt", "Pt", "Pt", "Pt", "Pt", "Pt", "Pt", "Pt", "Pt", "Pt", "Pt", "Pt", "Pt", "Pt", "Pt", "Pt", "Pt", "Pt", "Se", "Se", "Se", "Cd", "Cd", "Cd", "Cd", "Cd", "Cd", "Cd", "Se", "Se", "Se", "Se", "Se", "Se", "Se", "Cd", "Cd", "Cd", "Cd", "Cd", "Cd", "Cd", "Se", "Se", "Se", "Se", "Se", "Se", "Se", "Cd", "Cd", "Cd", "Cd", "Cd", "Cd", "Cd", "Se", "Se", "Se", "Se", "Se", "Se", "Se", "Cd", "Cd", "Cd", "Cd", "Cd", "Cd", "Cd", "Se", "Se", "Se", "Se", "Se", "Se", "Se", "Cd", "Cd", "Cd", "Cd", "Cd", "Cd", "Cd", "Se", "Se", "Se", "Se", "Se", "Se", "Se", "Cd", "Cd", "Cd", "Cd", "Cd", "Cd", "Cd", "Se", "Se", "Se", "Se", "Se", "Se", "Se", "Cd", "Cd", "Cd", "Cd", "Cd", "Cd", "Cd", "Se", "Se", "Se", "Se", "Se", "Se", "Se", "Se", "Ti", "Ti", "Ti", "Ti", "Pt", "Ti", "Pt", "Pt", "Pt", "Ti", "Pt", "Ti", "Pt", "Ti", "Pt", "Pt", "Pt", "Pt", "Pt", "Pt", "Pt", "Pt", "Pt", "Pt", "Pt", "Pt", "Pt", "Pt", "Pt", "Pt", "Pt", "Pt", "Pt", "Pt", "Pt", "Pt", "Pt", "Pt", "Pt", "Ti", "Ti", "Ti", "Ti", "Ti", "Ti", "Ti", "Ti", "Pt", "Pt", "Pt", "Pt", "Pt", "Pt", "Pt", "Pt", "Pt", "Pt", "Pt", "Pt", "Pt", "Pt", "Pt", "Pt", "Pt", "Pt", "Pt", "Pt", "Pt", "Pt", "Pt", "Pt", "Ti", "Ti", "Ti", "Ti", "Ti", "Ti", "Ti", "Ti", "Pt", "Pt", "Pt", "Pt", "Pt", "Pt", "Pt", "Pt", "Pt", "Pt", "Pt", "Pt", "Pt", "Pt", "Pt", "Pt"], "cartesian_positions_angstrom": [[-5.199, 1.114, -15.941], [-5.194, 4.881, -15.944], [-9.0, 4.848, -15.914], [-12.818, -2.66, -15.889], [-12.811, 1.138, -15.857], [-1.374, 1.105, -15.859], [-10.862, -0.738, -16.038], [-7.142, -0.738, -16.05], [-3.267, 3.03, -16.033], [-9.001, 1.146, -15.847], [-3.294, 6.744, -15.985], [-14.722, -0.73, -15.972], [-14.724, 2.988, -15.978], [-1.385, 4.894, -15.78], [-7.092, 2.983, -15.99], [-10.89, 2.98, -15.974], [-12.796, -0.752, -14.061], [-3.293, 1.113, -14.052], [-5.183, -0.766, -14.07], [-10.89, 4.863, -14.037], [-7.097, 4.881, -14.049], [-5.212, 2.999, -14.048], [-14.693, -2.63, -13.998], [-12.81, 3.011, -13.983], [-8.996, -0.777, -14.021], [-1.379, 2.985, -13.901], [-3.302, 4.883, -13.894], [-10.903, 1.133, -13.887], [-14.7, 1.136, -13.874], [-7.083, 1.112, -13.905], [-1.395, 6.781, -13.871], [-8.986, 2.998, -13.883], [-3.493, 2.832, -12.304], [-11.054, -0.918, -12.295], [-6.816, -0.942, -12.253], [-14.564, 3.236, -11.846], [-11.064, 3.2, -11.844], [-6.956, 3.245, -11.857], [-3.477, -0.533, -11.851], [-14.344, -0.854, -11.82], [-8.949, 1.076, -11.711], [-1.382, 4.853, -11.698], [-13.126, -0.019, -9.496], [-4.286, 0.017, -9.386], [-6.524, 3.763, -9.324], [-15.173, 3.792, -9.324], [-2.099, 3.859, -9.297], [-8.762, 0.049, -9.272], [-10.912, 3.734, -9.284], [-15.189, -1.21, -8.362], [-10.981, -1.233, -8.438], [-13.079, 2.44, -8.39], [-6.506, -1.204, -8.453], [-8.701, 2.546, -8.356], [-2.144, 6.336, -8.354], [-4.302, 2.544, -8.447], [-15.211, -1.255, -5.757], [-10.865, -1.255, -5.757], [-13.038, 2.509, -5.757], [-6.519, -1.255, -5.757], [-8.692, 2.509, -5.757], [-2.173, 6.273, -5.757], [-4.346, 2.509, -5.757], [-13.038, 0.0, -4.877], [-8.692, 0.0, -4.877], [-10.865, 3.764, -4.877], [-4.346, 0.0, -4.877], [-6.519, 3.764, -4.877], [0.0, 0.0, -4.877], [-2.173, 3.764, -4.877], [-13.038, 0.0, -2.212], [-8.692, 0.0, -2.212], [-10.865, 3.764, -2.212], [-4.346, 0.0, -2.212], [-6.519, 3.764, -2.212], [0.0, 0.0, -2.212], [-2.173, 3.764, -2.212], [-15.211, -1.255, -1.332], [-10.865, -1.255, -1.332], [-13.038, 2.509, -1.332], [-6.519, -1.255, -1.332], [-8.692, 2.509, -1.332], [-2.173, 6.273, -1.332], [-4.346, 2.509, -1.332], [-15.211, -1.255, 1.332], [-10.865, -1.255, 1.332], [-13.038, 2.509, 1.332], [-6.519, -1.255, 1.332], [-8.692, 2.509, 1.332], [-2.173, 6.273, 1.332], [-4.346, 2.509, 1.332], [-13.038, 0.0, 2.212], [-8.692, 0.0, 2.212], [-10.865, 3.764, 2.212], [-4.346, 0.0, 2.212], [-6.519, 3.764, 2.212], [0.0, 0.0, 2.212], [-2.173, 3.764, 2.212], [-13.038, 0.0, 4.877], [-8.692, 0.0, 4.877], [-10.865, 3.764, 4.877], [-4.346, 0.0, 4.877], [-6.519, 3.764, 4.877], [0.0, 0.0, 4.877], [-2.173, 3.764, 4.877], [-15.211, -1.255, 5.757], [-10.865, -1.255, 5.757], [-13.038, 2.509, 5.757], [-6.519, -1.255, 5.757], [-8.692, 2.509, 5.757], [-2.173, 6.273, 5.757], [-4.346, 2.509, 5.757], [-15.153, -1.252, 8.463], [-10.892, -1.26, 8.451], [-13.069, 2.515, 8.471], [-6.538, -1.242, 8.472], [-8.77, 2.526, 8.492], [-2.154, 6.283, 8.443], [-4.309, 2.5, 8.393], [-6.512, 3.746, 9.112], [-4.342, 0.001, 9.209], [-2.103, 3.753, 9.213], [-0.016, 7.539, 9.298], [-8.739, 0.007, 9.322], [-10.936, 3.792, 9.357], [-13.037, 0.049, 9.407], [-3.058, 4.059, 11.698], [-6.305, 3.194, 11.751], [-11.241, -0.264, 11.797], [-14.371, 0.648, 11.947], [-3.998, 0.247, 11.955], [-7.873, 0.131, 11.995], [-0.184, 0.376, 12.04], [-11.475, 3.548, 12.083], [-4.378, 2.393, 13.314], [-12.355, 1.422, 13.344], [-15.012, -1.254, 13.501], [-3.687, 5.755, 13.517], [-5.884, -0.084, 13.63], [-7.638, 2.211, 13.62], [-13.441, 3.991, 13.644], [-9.765, 0.516, 13.662], [-2.098, 0.526, 13.675], [-8.156, -1.752, 13.708], [-5.93, 4.527, 13.769], [-0.328, 5.827, 13.757], [-9.726, 3.781, 13.792], [-11.527, -1.732, 13.808], [-2.029, 3.616, 13.84], [-7.841, 0.209, 15.615], [-13.561, 2.063, 15.581], [-13.534, -1.644, 15.574], [-5.926, 2.096, 15.56], [-4.032, 0.213, 15.671], [-11.631, 0.23, 15.617], [-2.138, 5.856, 15.654], [-0.224, 0.211, 15.704], [-4.053, 3.979, 15.758], [-7.848, 3.962, 15.757], [-9.756, -1.682, 15.753], [-0.233, 3.947, 15.767], [-11.675, 3.953, 15.821], [-9.743, 2.077, 15.909], [-5.954, 5.892, 15.953], [-2.135, 2.074, 15.957], [-9.756, 4.004, 17.808], [-13.588, 3.973, 17.756], [-2.148, 0.134, 17.772], [-5.955, 0.306, 17.764], [-9.747, 0.149, 17.789], [-13.517, 0.206, 17.695], [-2.154, 4.043, 17.803], [-5.961, 3.897, 17.783], [-11.676, -1.687, 17.745], [-0.258, 2.09, 17.795], [-4.007, 2.089, 17.761], [-7.887, 2.086, 17.769], [-11.631, 2.085, 17.783], [-0.212, 5.86, 17.718], [-4.088, 5.868, 17.764], [-7.803, -1.665, 17.8], [-11.661, 3.965, 19.783], [-0.245, 0.212, 19.785], [-4.048, 0.21, 19.788], [-7.844, 0.206, 19.798], [-11.654, 0.211, 19.775], [-0.235, 3.968, 19.765], [-4.051, 3.976, 19.802], [-7.849, 3.975, 19.798], [-9.759, -1.675, 19.814], [-13.546, -1.667, 19.763], [-2.148, 2.094, 19.774], [-5.949, 2.095, 19.83], [-9.749, 2.086, 19.787], [-13.562, 2.084, 19.756], [-2.139, 5.855, 19.82], [-5.947, 5.858, 19.778], [-9.752, 3.968, 21.803], [-13.55, 3.969, 21.778], [-2.157, 0.218, 21.796], [-5.941, 0.197, 21.81], [-9.749, 0.212, 21.799], [-13.56, 0.212, 21.781], [-2.141, 3.964, 21.8], [-5.952, 3.989, 21.813], [-11.651, -1.673, 21.824], [-0.245, 2.087, 21.813], [-4.064, 2.092, 21.841], [-7.836, 2.091, 21.838], [-11.652, 2.086, 21.823], [-0.256, 5.857, 21.826], [-4.035, 5.855, 21.838], [-7.859, -1.674, 21.845], [-11.658, 3.975, 23.802], [-0.246, 0.207, 23.761], [-4.047, 0.211, 23.829], [-7.844, 0.211, 23.808], [-11.65, 0.208, 23.794], [-0.243, 3.974, 23.815], [-4.048, 3.974, 23.821], [-7.85, 3.974, 23.828], [-9.752, -1.675, 23.814], [-13.558, -1.666, 23.785], [-2.145, 2.098, 23.802], [-5.948, 2.096, 23.817], [-9.752, 2.096, 23.799], [-13.55, 2.086, 23.799], [-2.149, 5.85, 23.809], [-5.947, 5.858, 23.831]]}, "structure_relaxed_in_r2scan": {"lattice_angstrom": [[0.0, 7.528, 0.0], [-15.211, -3.764, 0.0], [-6.456, -2.801, 41.835]], "species": ["Ti", "Ti", "Ti", "Ti", "Ti", "Ti", "Pt", "Pt", "Pt", "Ti", "Pt", "Pt", "Pt", "Ti", "Pt", "Pt", "Pt", "Pt", "Pt", "Pt", "Pt", "Pt", "Pt", "Pt", "Pt", "Pt", "Pt", "Pt", "Pt", "Pt", "Pt", "Pt", "Se", "Se", "Se", "Cd", "Cd", "Cd", "Cd", "Cd", "Cd", "Cd", "Se", "Se", "Se", "Se", "Se", "Se", "Se", "Cd", "Cd", "Cd", "Cd", "Cd", "Cd", "Cd", "Se", "Se", "Se", "Se", "Se", "Se", "Se", "Cd", "Cd", "Cd", "Cd", "Cd", "Cd", "Cd", "Se", "Se", "Se", "Se", "Se", "Se", "Se", "Cd", "Cd", "Cd", "Cd", "Cd", "Cd", "Cd", "Se", "Se", "Se", "Se", "Se", "Se", "Se", "Cd", "Cd", "Cd", "Cd", "Cd", "Cd", "Cd", "Se", "Se", "Se", "Se", "Se", "Se", "Se", "Cd", "Cd", "Cd", "Cd", "Cd", "Cd", "Cd", "Se", "Se", "Se", "Se", "Se", "Se", "Se", "Cd", "Cd", "Cd", "Cd", "Cd", "Cd", "Cd", "Se", "Se", "Se", "Se", "Se", "Se", "Se", "Se", "Ti", "Ti", "Ti", "Ti", "Pt", "Ti", "Pt", "Pt", "Pt", "Ti", "Pt", "Ti", "Pt", "Ti", "Pt", "Pt", "Pt", "Pt", "Pt", "Pt", "Pt", "Pt", "Pt", "Pt", "Pt", "Pt", "Pt", "Pt", "Pt", "Pt", "Pt", "Pt", "Pt", "Pt", "Pt", "Pt", "Pt", "Pt", "Pt", "Ti", "Ti", "Ti", "Ti", "Ti", "Ti", "Ti", "Ti", "Pt", "Pt", "Pt", "Pt", "Pt", "Pt", "Pt", "Pt", "Pt", "Pt", "Pt", "Pt", "Pt", "Pt", "Pt", "Pt", "Pt", "Pt", "Pt", "Pt", "Pt", "Pt", "Pt", "Pt", "Ti", "Ti", "Ti", "Ti", "Ti", "Ti", "Ti", "Ti", "Pt", "Pt", "Pt", "Pt", "Pt", "Pt", "Pt", "Pt", "Pt", "Pt", "Pt", "Pt", "Pt", "Pt", "Pt", "Pt"], "cartesian_positions_angstrom": [[-5.192, 1.122, -15.924], [-5.188, 4.889, -15.926], [-9.0, 4.861, -15.888], [-12.823, -2.648, -15.884], [-12.814, 1.151, -15.848], [-1.37, 1.117, -15.842], [-10.851, -0.726, -16.022], [-7.146, -0.726, -16.038], [-3.261, 3.042, -16.021], [-9.0, 1.157, -15.858], [-3.29, 6.753, -15.984], [-14.729, -0.717, -15.969], [-14.73, 2.992, -15.966], [-1.381, 4.907, -15.795], [-7.087, 2.989, -15.985], [-10.886, 2.996, -15.959], [-12.798, -0.742, -14.062], [-3.299, 1.128, -14.04], [-5.181, -0.755, -14.062], [-10.897, 4.888, -14.022], [-7.089, 4.895, -14.047], [-5.213, 3.005, -14.041], [-14.697, -2.617, -13.989], [-12.806, 3.024, -13.986], [-8.99, -0.764, -13.989], [-1.388, 3.002, -13.901], [-3.307, 4.893, -13.912], [-10.907, 1.138, -13.882], [-14.69, 1.155, -13.858], [-7.085, 1.126, -13.917], [-1.388, 6.801, -13.87], [-8.998, 3.028, -13.879], [-3.47, 2.854, -12.311], [-11.037, -0.876, -12.312], [-6.883, -0.902, -12.288], [-14.536, 3.247, -11.86], [-11.1, 3.189, -11.864], [-6.97, 3.257, -11.884], [-3.448, -0.543, -11.883], [-14.39, -0.853, -11.858], [-8.967, 1.17, -11.694], [-1.356, 4.892, -11.709], [-13.122, -0.046, -9.475], [-4.278, -0.015, -9.392], [-6.513, 3.734, -9.326], [-15.168, 3.767, -9.304], [-2.088, 3.837, -9.268], [-8.756, 0.031, -9.262], [-10.914, 3.716, -9.281], [-15.18, -1.244, -8.373], [-10.977, -1.253, -8.461], [-13.079, 2.412, -8.405], [-6.507, -1.228, -8.487], [-8.7, 2.535, -8.375], [-2.137, 6.318, -8.369], [-4.279, 2.52, -8.472], [-15.211, -1.255, -5.757], [-10.865, -1.255, -5.757], [-13.038, 2.509, -5.757], [-6.519, -1.255, -5.757], [-8.692, 2.509, -5.757], [-2.173, 6.273, -5.757], [-4.346, 2.509, -5.757], [-13.038, 0.0, -4.877], [-8.692, 0.0, -4.877], [-10.865, 3.764, -4.877], [-4.346, 0.0, -4.877], [-6.519, 3.764, -4.877], [0.0, 0.0, -4.877], [-2.173, 3.764, -4.877], [-13.038, 0.0, -2.212], [-8.692, 0.0, -2.212], [-10.865, 3.764, -2.212], [-4.346, 0.0, -2.212], [-6.519, 3.764, -2.212], [0.0, 0.0, -2.212], [-2.173, 3.764, -2.212], [-15.211, -1.255, -1.332], [-10.865, -1.255, -1.332], [-13.038, 2.509, -1.332], [-6.519, -1.255, -1.332], [-8.692, 2.509, -1.332], [-2.173, 6.273, -1.332], [-4.346, 2.509, -1.332], [-15.211, -1.255, 1.332], [-10.865, -1.255, 1.332], [-13.038, 2.509, 1.332], [-6.519, -1.255, 1.332], [-8.692, 2.509, 1.332], [-2.173, 6.273, 1.332], [-4.346, 2.509, 1.332], [-13.038, 0.0, 2.212], [-8.692, 0.0, 2.212], [-10.865, 3.764, 2.212], [-4.346, 0.0, 2.212], [-6.519, 3.764, 2.212], [0.0, 0.0, 2.212], [-2.173, 3.764, 2.212], [-13.038, 0.0, 4.877], [-8.692, 0.0, 4.877], [-10.865, 3.764, 4.877], [-4.346, 0.0, 4.877], [-6.519, 3.764, 4.877], [0.0, 0.0, 4.877], [-2.173, 3.764, 4.877], [-15.211, -1.255, 5.757], [-10.865, -1.255, 5.757], [-13.038, 2.509, 5.757], [-6.519, -1.255, 5.757], [-8.692, 2.509, 5.757], [-2.173, 6.273, 5.757], [-4.346, 2.509, 5.757], [-15.158, -1.24, 8.437], [-10.909, -1.273, 8.406], [-13.072, 2.495, 8.448], [-6.56, -1.225, 8.432], [-8.762, 2.507, 8.453], [-2.161, 6.29, 8.409], [-4.328, 2.509, 8.374], [-6.532, 3.776, 9.134], [-4.356, -0.002, 9.224], [-2.111, 3.759, 9.221], [-0.008, 7.542, 9.295], [-8.789, -0.003, 9.378], [-10.925, 3.78, 9.352], [-13.042, 0.039, 9.473], [-3.132, 4.073, 11.673], [-6.347, 3.103, 11.738], [-11.276, -0.245, 11.764], [-14.414, 0.567, 12.027], [-4.015, 0.24, 11.918], [-7.874, 0.068, 11.964], [-0.177, 0.385, 11.998], [-11.414, 3.541, 12.055], [-4.342, 2.387, 13.268], [-12.348, 1.45, 13.349], [-15.14, -1.363, 13.589], [-3.785, 5.767, 13.541], [-5.848, 0.026, 13.716], [-7.711, 2.168, 13.622], [-13.436, 3.976, 13.647], [-9.769, 0.423, 13.68], [-2.092, 0.367, 13.709], [-8.075, -1.727, 13.726], [-5.937, 4.382, 13.773], [-0.279, 5.845, 13.752], [-9.672, 3.866, 13.771], [-11.561, -1.728, 13.756], [-2.058, 3.772, 13.824], [-7.825, 0.208, 15.641], [-13.557, 2.084, 15.604], [-13.534, -1.623, 15.56], [-5.928, 2.104, 15.606], [-4.017, 0.228, 15.762], [-11.64, 0.256, 15.601], [-2.135, 5.866, 15.669], [-0.22, 0.234, 15.731], [-4.047, 3.988, 15.747], [-7.85, 3.978, 15.737], [-9.765, -1.65, 15.739], [-0.219, 3.978, 15.754], [-11.663, 3.977, 15.788], [-9.736, 2.087, 15.854], [-5.95, 5.886, 15.91], [-2.116, 2.097, 15.875], [-9.747, 4.0, 17.782], [-13.573, 3.985, 17.754], [-2.129, 0.166, 17.779], [-5.961, 0.294, 17.774], [-9.743, 0.171, 17.782], [-13.516, 0.211, 17.703], [-2.156, 4.04, 17.786], [-5.953, 3.912, 17.771], [-11.662, -1.68, 17.728], [-0.257, 2.103, 17.761], [-4.011, 2.094, 17.735], [-7.872, 2.091, 17.739], [-11.637, 2.094, 17.749], [-0.218, 5.87, 17.726], [-4.068, 5.881, 17.748], [-7.814, -1.66, 17.781], [-11.656, 3.973, 19.771], [-0.237, 0.221, 19.793], [-4.044, 0.218, 19.791], [-7.842, 0.213, 19.792], [-11.652, 0.221, 19.772], [-0.234, 3.976, 19.762], [-4.046, 3.982, 19.801], [-7.846, 3.982, 19.787], [-9.757, -1.667, 19.807], [-13.543, -1.66, 19.766], [-2.141, 2.102, 19.77], [-5.945, 2.1, 19.832], [-9.746, 2.094, 19.778], [-13.559, 2.092, 19.761], [-2.135, 5.862, 19.822], [-5.942, 5.861, 19.778], [-9.749, 3.976, 21.808], [-13.541, 3.975, 21.791], [-2.156, 0.228, 21.812], [-5.939, 0.202, 21.82], [-9.747, 0.217, 21.807], [-13.559, 0.219, 21.795], [-2.136, 3.97, 21.814], [-5.949, 3.993, 21.822], [-11.647, -1.666, 21.823], [-0.241, 2.094, 21.822], [-4.057, 2.1, 21.843], [-7.837, 2.096, 21.842], [-11.645, 2.094, 21.828], [-0.252, 5.863, 21.826], [-4.036, 5.86, 21.846], [-7.85, -1.668, 21.848], [-11.654, 3.978, 23.829], [-0.243, 0.215, 23.788], [-4.043, 0.215, 23.861], [-7.842, 0.217, 23.83], [-11.649, 0.212, 23.819], [-0.24, 3.979, 23.842], [-4.044, 3.981, 23.853], [-7.851, 3.979, 23.844], [-9.752, -1.67, 23.83], [-13.556, -1.662, 23.808], [-2.142, 2.104, 23.834], [-5.944, 2.101, 23.831], [-9.748, 2.099, 23.822], [-13.548, 2.091, 23.82], [-2.142, 5.854, 23.834], [-5.945, 5.861, 23.851]]}}], "notes_on_the_results": {"notes": ["in cell 2 the two interfaces together are rich in the semiconductor's anions, as the search could choose among a face's endings and add atoms; a real contact with fewer to draw on could have another barrier", "at electron barriers under 0.16 eV the Fermi level is inside r²SCAN's own conduction band, whose electrons may hold the barrier up", "the search could add or remove atoms at the chemical potentials given, as if from a reservoir, and the interface energy includes what that gained; had the two crystals been their only source, with pure elements left over, the same cells would give 1.41 J/m², or less if those elements reacted in turn", "the calculated gap is 0.2 to 0.4 eV narrower than the measured one"]}, "run_times": ["structure search with the learned potential PET-MAD, 3 runs (117 to 229 atoms): 604 to 1,210 s each on 16 vCPUs (AMD EPYC).", "r²SCAN relaxation in our DFT code, 2 runs (117 to 153 atoms): 130 to 352 s each on 16 vCPUs (AMD EPYC).", "r²SCAN single point in our DFT code (153 atoms): 2,059 s on 60 vCPUs (AMD EPYC).", "r²SCAN single point in our DFT code (117 atoms): 327 s on 16 vCPUs (AMD EPYC).", "r²SCAN relaxation in our DFT code (229 atoms): 485 s on 60 vCPUs (AMD EPYC).", "r²SCAN single point in our DFT code (229 atoms): 358 s on 60 vCPUs (AMD EPYC)."]}